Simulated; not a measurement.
{"formula": "Sr5Mo2N7", "space_group": "P-1", "property": "electronic permittivity and Born charges", "method": {"name": "HSE06 perturbation theory, with the ions held, on the structure from r²SCAN", "program": "dft", "known_error": "In our tests of HSE06 on 19 crystals without moments, the electronic permittivity was typically 2% from the measured one, and at worst 35% too low."}, "notes": ["The indices and the reflectance, at normal incidence, hold well below the gap and above the vibrations, and the polarisability is by Clausius and Mossotti's relation. A single permittivity is a mean over directions, and the single index and the reflectance follow from the mean electronic permittivity. The principal indices are listed lowest first, and the birefringence is their spread.", "Tensors have x along a and y in the plane of a and b, and a Born tensor is that of the atom at its site's listed position, with a row for each direction of the field. An element's sites are numbered in the structure's order.", "The structure's stability wasn't tested in HSE06.", "The remaining notes are on the crystal's structure and ground state.", "The gap in r²SCAN is typically 20 to 30% too narrow, by our tests."], "caution": "Some of these results are doubtful; see the notes after them.", "values": {"electronic_permittivity": 5.04, "refractive_index": 2.25, "principal_refractive_indices": [2.19, 2.221, 2.322], "birefringence": 0.132, "reflectance_below_the_gap": 0.147, "electronic_polarisability_Å3_per_formula_unit": 34.2, "electronic_permittivity_tensor": [[5.03, -0.19, 0.08], [-0.19, 5.27, -0.07], [0.08, -0.07, 4.82]], "born_charges_e": [{"site": "Sr1", "mean": 2.56, "tensor": [[2.98, -0.25, -0.02], [-0.57, 2.32, -0.37], [0.08, -0.07, 2.39]]}, {"site": "Sr2", "mean": 2.41, "tensor": [[2.48, -0.08, -0.47], [-0.05, 2.52, 0.37], [-0.28, 0.23, 2.22]]}, {"site": "Sr3", "mean": 2.69, "tensor": [[2.04, -0.29, 0.03], [-0.16, 3.26, -0.06], [0.09, -0.28, 2.78]]}, {"site": "Sr4", "mean": 2.48, "tensor": [[2.66, 0.15, 0.19], [0, 2.18, 0.43], [0.33, 0.22, 2.59]]}, {"site": "Sr5", "mean": 2.37, "tensor": [[2.36, 0.32, 0.16], [0.65, 2.12, -0.3], [-0.12, -0.06, 2.63]]}, {"site": "Mo1", "mean": 1.3, "tensor": [[2.98, 0.8, 0.28], [0.61, 1.27, -0.08], [0.4, 0.02, -0.34]]}, {"site": "Mo2", "mean": 3.32, "tensor": [[3.28, -0.24, -0.01], [0.04, 3.35, 0.06], [-0.08, -0.1, 3.33]]}, {"site": "N1", "mean": -1.41, "tensor": [[-1.11, -0.32, 0.02], [-0.14, -0.76, -0.23], [0.03, -0.36, -2.36]]}, {"site": "N2", "mean": -2.53, "tensor": [[-2.66, -1.22, 0.05], [-1.44, -3.72, 0.01], [0.07, 0.12, -1.21]]}, {"site": "N3", "mean": -2.69, "tensor": [[-3.6, -1.28, 0.08], [-1.53, -2.73, -0.32], [-0.09, -0.13, -1.73]]}, {"site": "N4", "mean": -2.71, "tensor": [[-2.09, 0.98, 0.14], [1.0, -4.29, -0.28], [0.19, -0.24, -1.75]]}, {"site": "N5", "mean": -2.5, "tensor": [[-4.41, 0.75, -0.37], [1.0, -1.62, 0.17], [-0.5, 0.06, -1.46]]}, {"site": "N6", "mean": -2.68, "tensor": [[-2.08, 0.25, 1.32], [0.07, -1.94, 0.03], [1.16, 0.02, -4.03]]}, {"site": "N7", "mean": -2.61, "tensor": [[-2.82, 0.44, -1.41], [0.53, -1.96, 0.56], [-1.29, 0.57, -3.05]]}]}, "structure": {"cell": {"a": 6.453, "b": 9.26, "c": 9.316, "alpha": 64.71, "beta": 83.38, "gamma": 89.38}, "sites": [["Sr", "2i", 0.0959, 0.2087, 0.4241], ["Sr", "2i", 0.2057, 0.4158, 0.6483], ["Sr", "2i", 0.237, 0.0115, 0.0595], ["Sr", "2i", 0.3473, 0.5904, 0.1746], ["Sr", "2i", 0.3972, 0.845, 0.7383], ["Mo", "2i", 0.0783, 0.3563, 0.0252], ["Mo", "2i", 0.3802, 0.785, 0.4134], ["N", "2i", 0.0318, 0.5518, 0.8234], ["N", "2i", 0.0892, 0.8082, 0.9645], ["N", "2i", 0.15, 0.6729, 0.3989], ["N", "2i", 0.2694, 0.9491, 0.4584], ["N", "2i", 0.3476, 0.2991, 0.0514], ["N", "2i", 0.451, 0.1359, 0.783], ["N", "2i", 0.4672, 0.3465, 0.4223]], "relaxed_in": "r²SCAN", "starting_structure": "a measured one from the Crystallography Open Database"}, "ground_state": {"method": "r²SCAN", "program": "dft", "energy_above_hull_meV_per_atom": 0, "magnetic_order": "none"}, "notes_on_the_results": {"notes": ["Where the gap without exact exchange is narrow or closed, as it is here, HSE06's electronic permittivity can be far off."]}, "run_times": {"this_property": ["HSE06 single point (28 atoms, 24 k-points): 69 s on 16 vCPUs (Intel Xeon).", "HSE06 DFPT permittivity and Born charges with their ground state (28 atoms, 24 k-points, further k-points of its own for the field's response): 3.9 min on 32 vCPUs (Intel Xeon).", "Together these used 2.4 vCPU-hours."]}}